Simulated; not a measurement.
{"formula": "LiPbGaF6", "space_group": "P312", "property": "refractive index and optical absorption", "method": {"name": "r²SCAN with spin–orbit coupling, by independent particles, with the shift that would give HSE06's gap without the coupling, and without excitons, local fields or phonons", "program": "dft", "known_error": "In our tests it missed 15 measured gaps of compounds of Tl, Pb or Bi by 0.4 eV on average, mostly too low, and eight refractive indices were 4% too high."}, "notes": ["Each transition is smeared by 0.1 eV, which limits how well an onset is placed.", "In our tests on five halides of Tl or Pb, HSE06's gap with the coupling was 0.4 to 1.0 eV narrower than the measured one.", "The remaining notes are on the crystal's structure and ground state.", "Without spin–orbit coupling, the gap in r²SCAN of a halide of Tl or Pb is typically about 10% too narrow.", "With spin–orbit coupling a gap in r²SCAN is usually too narrow, so it needn't be nearer the real one than the gap without."], "values": {"refractive_index_at_long_wavelengths": 1.59, "electronic_permittivity": 2.52, "refractive_index_at_589_nm": 1.61, "refractive_index_at_589_nm_by_polarisation": {"across c": 1.6, "along c": 1.62}, "birefringence_at_long_wavelengths": 0.016, "birefringence_at_589_nm": 0.016, "abbe_number": 44, "onset_of_direct_absorption_at_1_per_μm_eV": 5.83, "onset_above_band_gap_eV": 0.03, "onset_of_direct_absorption_at_10_per_μm_eV": 6.16, "direct_absorption_at_589_nm_per_μm": 0, "efficiency_of_an_ideal_solar_cell_0.5_μm_thick_by_direct_absorption_percent": 0.0}, "structure": {"cell": {"a": 5.169, "c": 5.252}, "sites": [["Li", "1a", 0, 0, 0], ["Pb", "1d", "1/3", "2/3", 0.5], ["Ga", "1e", "2/3", "1/3", 0], ["F", "6l", 0.3507, 0.0481, 0.7949]], "relaxed_in": "r²SCAN", "starting_structure": "a calculated one from the Alexandria database"}, "ground_state": {"method": "r²SCAN", "program": "dft", "energy_above_hull_meV_per_atom": 0, "magnetic_order": "none"}, "notes_on_the_results": {"notes": ["Every transition is moved up by 0.96 eV, which without the coupling would make the least direct gap 6.69 eV, as in HSE06. The coupling narrows r²SCAN's least direct gap by 0.86 eV, to 4.87 eV, which the shift makes 5.83 eV. It narrows r²SCAN's band gap by 0.66 eV, and the same change turns the 6.46 eV in HSE06 into 5.81 eV.", "Some polarisation reaches 1 per μm at 5.83 eV, and at 5.92 eV all of them do, a spread of 0.08 eV. By axis, it is first reached at 5.83 eV across c and 5.92 eV along c.", "Up to 13 eV, the mean ε₂, smoothed by 0.1 eV, has peaks of 2.5 at 6.7 eV, 3.6 at 8.4 eV, 1.9 at 9.7 eV and 1.0 at 11.9 eV.", "Without the coupling, by the same functional and shift, absorption would reach 1 per μm at 6.69 eV, which is 0.23 eV above its band gap of 6.46 eV; the index at 589 nm would be 1.59; the Abbe number would be 49.8; a film's efficiency would be 0.0%."]}, "run_times": {"this_property": ["r²SCAN single point (9 atoms, 81 k-points): 8 s on 4 vCPUs (Intel Xeon).", "HSE06 single point with band energies (9 atoms, 4×4×4 k-mesh, bands at 2 k-points): 12 s on 16 vCPUs (AMD EPYC).", "r²SCAN+SOC single point with band energies (9 atoms, 81 k-points, with a search for the band edges over many further k-points): 6 s on 16 vCPUs (AMD EPYC).", "r²SCAN+SOC single point with independent-particle optics (9 atoms, 135 k-points, 16,875-point k-mesh for the optics, 130 bands): 9.0 min on 16 vCPUs (AMD EPYC).", "r²SCAN single point with independent-particle optics (9 atoms, 135 k-points, 16,875-point k-mesh for the optics, 65 bands): 59 s on 16 vCPUs (AMD EPYC).", "r²SCAN single point with independent-particle optics (9 atoms, 150 k-points, 75-point k-mesh for the optics, 65 bands, k·p interpolation between the k-points): 25 s on 4 vCPUs (Intel Xeon).", "Together these used 2.8 vCPU-hours."]}}